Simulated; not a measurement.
{"formula": "Cd5OS4", "space_group": "I-4m2", "property": "point defect", "of": {"defect": "O vacancy"}, "method": {"name": "r²SCAN supercell at one k-point, searched from several starting structures in PBEsol, relaxed in VASP, given its energies by single points in our DFT code, corrected for its size, and set against HSE06's band edges", "program": "VASP 6.6.1 for the supercells' structures, with our DFT code for their energies, our DFT code for the band edges and the permittivity, and pydefect 0.10.1 for the correction", "known_error": "Seven anion vacancies' levels were 0.6 eV from measured ones on average; formation energies were 0.5 eV off for Schottky and Frenkel pairs, nearly all in halides, and a like calculation of neutral oxygen vacancies was 0.8 eV off. All those tests but the oxygen vacancies' had VASP's energies for the supercells, and not our DFT code's. The cells weren't relaxed again in our DFT code, which would usually change the energies only slightly."}, "notes": ["Charges from +2 to 0 were calculated, in a supercell of 90 atoms whose images lie 12.3 Å apart. There, at one mean-value k-point, away from Γ, VASP relaxed seven defect structures with PBEsol, and then, with r²SCAN, the best at each charge that the defect held. A relaxation stops, often at its first step in the second functional, once it is predicted to gain under 4 meV more in the first or 8 meV in the second, and that gain is counted. One that runs out of steps may have up to 50 meV left. The size correction (after Kumagai and Oba) uses a static permittivity of 9.7 to 10.2 by axis.", "The remaining notes are on the crystal's structure and ground state.", "The gap of an oxide of Zn, Cd, In or tetravalent Sn in r²SCAN is often half the real one."], "caution": "Some of these results are doubtful; see the notes after them.", "structure": {"cell": {"a": 4.093, "c": 27.639}, "sites": [["Cd", "2a", 0, 0, 0], ["Cd", "4e", 0, 0, 0.2165], ["Cd", "4e", 0, 0, 0.3913], ["O", "2c", 0, 0.5, 0.25], ["S", "4f", 0, 0.5, 0.0543], ["S", "4f", 0, 0.5, 0.6627]], "relaxed_in": "r²SCAN", "starting_structure": "a calculated one, made by putting other elements into a structure from the Materials Project or the Crystallography Open Database and relaxing it with the learned potential PET-OMat"}, "values": {"host_band_gap_eV": 1.74, "stable_charges": [2, 0], "further_charges_may_be_stable": true, "transition_levels": [{"charges": "+2/0", "above_valence_band_eV": 1.49, "below_conduction_band_eV": 0.26}], "formation_energy_with_fermi_level_at_valence_band_top_eV": {"+2": -2.37, "0": 0.6}, "formation_energy_with_fermi_level_in_mid_gap_eV": -0.63, "growth_for_these_energies": {"favours_the_defect": "most", "chemical_potentials_from_elements_at_0_K_eV": {"O": -2.51}, "in_equilibrium_with": ["the phases into which the crystal would decompose, in its place", "elemental Cd", "solid CdO from the Materials Project"]}, "opposite_growth": {"chemical_potentials_from_elements_at_0_K_eV": {"O": -1.9}, "in_equilibrium_with": ["the phases into which the crystal would decompose, in its place", "solid CdO from the Materials Project", "solid CdS from the Materials Project", "solid Cd₃O₂(SO₄) from OQMD"], "adds_to_formation_energy_eV": 0.61}}, "ground_state": {"method": "r²SCAN", "program": "our DFT code", "energy_above_hull_meV_per_atom": 48, "magnetic_order": "none"}, "notes_on_the_results": {"notes": ["Aligned by the mean electrostatic potential, HSE06's valence-band top lies 0.40 eV below r²SCAN's, and its conduction-band bottom 0.18 eV above r²SCAN's, whose gap is 1.16 eV with the supercell's settings. Unless it is said below, a deep level stays put while those edges move, so its depth changes by that edge's shift.", "The formation energies and levels are from single points in our DFT code with r²SCAN, at the same k-point, on the structures that VASP relaxed: the perfect cell's and the defect's at charges of +2 and 0. The elements' energies are our DFT code's too, as the chemical potentials are. The structures, the spins and the orbitals that decide which states count are VASP's. So are r²SCAN's own gap and band edges above.", "The level (+2/0) takes more than one electron at once (negative U), and there the charge +1 lies 0.17 eV higher by a hydrogen-like estimate.", "At a charge of +2, its 4 nearest Cd (at first 2.25 Å away) move about 0.8 Å outwards. At a charge of 0, its 4 nearest Cd (at first 2.25 Å away) move about 0.15 Å inwards.", "These energies put the crystal 48 meV per atom above its competing phases of other formulas, so it is taken as level with them, which narrows the chemical potentials' range or fixes them.", "No run was made at a negative charge, since the search stops where PBEsol shows no level of the defect's own for more electrons, so such a state isn't ruled out.", "O₂ is taken as no richer than at 1000 K and 1 bar, and all else is at 0 K. With the Fermi level less than 1.19 eV above the valence-band top its energy is below zero, so it would form until it had pushed the Fermi level back."]}, "run_times": {"this_property": ["Our DFT code, r²SCAN single point (10 atoms, 49 k-points): 9 s on 4 vCPUs (AMD EPYC).", "Our DFT code, HSE06 single point with band energies (10 atoms, 81 k-points, bands at 1 k-point): 65 s on 16 vCPUs (AMD EPYC).", "Our DFT code, r²SCAN single point with band energies (10 atoms, 147 k-points, bands at 4 k-points): 14 s on 4 vCPUs (AMD EPYC).", "Our DFT code, r²SCAN DFPT Γ-point phonons, permittivity and Born charges with their ground state (10 atoms, 128 k-points, further k-points of its own for the field's response): 92 s on 16 vCPUs (AMD EPYC).", "pydefect, finite-size charge corrections, 5 runs: 2 to 3 s each on 4 vCPUs (AMD EPYC), summing to 12 s.", "Our DFT code, r²SCAN single point, 3 runs (1 k-point): from 2.6 min (90 atoms) to 3.1 min (89 atoms) on 4 vCPUs (Intel Xeon), summing to 8.7 min.", "Its runs, timed or not, include those on the perfect crystal, and any on an element, but not those behind its hull of competing phases."]}}